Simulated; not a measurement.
{"formula": "Na10SrSn12", "space_group": "I-43m", "property": "elastic stiffness", "method": {"name": "r²SCAN, from the stresses under strains of about 1% with the atoms relaxed, at 0 K", "program": "dft", "known_error": "In our tests of r²SCAN on semiconductors and insulators without moments, the bulk modulus was typically 6% from the measured one (167 crystals), and the shear modulus 4%, mostly too high (57)."}, "notes": ["The constants are the independent ones, in Voigt's notation.", "The first three moduli are a polycrystal's, as Hill's means of Reuss's and Voigt's bounds, and they give the sound speeds and the Debye temperature. The hydrostatic bulk modulus is a single crystal's, in the limit of zero pressure. The minimum conductivity is Cahill's estimate of what vibrations alone would carry in the same solid fully disordered, at high temperature, and isn't the crystal's.", "An elastically stable crystal can still have unstable vibrations.", "The values leave out spin–orbit coupling."], "values": {"bulk_modulus_GPa": 23.2, "shear_modulus_GPa": 12.3, "young_modulus_GPa": 31.4, "poisson_ratio": 0.27, "elastically_stable": true, "elastic_constants_GPa": {"C11": 34.1, "C12": 17.7, "C44": 16.2}, "density_g_per_cm3": 4.05, "hydrostatic_bulk_modulus_GPa": 23.2, "bulk_modulus_bounds_GPa": [23.2, 23.2], "shear_modulus_bounds_GPa": [11.7, 13.0], "universal_anisotropy_index": 0.58, "bulk_over_shear_modulus": 1.88, "young_moduli_along_x_y_z_GPa": [22.0, 22.0, 22.0], "linear_compressibilities_along_x_y_z_per_TPa": [14.4, 14.4, 14.4], "longitudinal_sound_speed_km_per_s": 3.13, "transverse_sound_speed_km_per_s": 1.74, "mean_sound_speed_km_per_s": 1.94, "debye_temperature_K": 184, "minimum_lattice_thermal_conductivity_W_per_m_K": 0.37}, "structure": {"cell": {"a": 11.261}, "sites": [["Na", "8c", 0.1941, 0.1941, 0.1941], ["Na", "12d", 0.25, 0.5, 0], ["Sr", "2a", 0, 0, 0], ["Sn", "24g", 0.0917, 0.0917, 0.7202]], "relaxed_in": "r²SCAN", "starting_structure": "a measured one from the Crystallography Open Database"}, "ground_state": {"method": "r²SCAN", "program": "dft", "energy_above_hull_meV_per_atom": 0, "magnetic_order": "none"}, "notes_on_the_results": {"notes": ["The remaining notes are on the crystal's structure and ground state.", "At its size, the gap in r²SCAN is typically 20 to 40% too narrow, by our tests, and can be under half the real one."]}, "run_times": {"this_property": ["r²SCAN relaxation in a fixed cell for the elastic constants, 3 runs (23 atoms, 5×5×5 k-mesh): from 31 s (3 steps) to 1.9 min (4 steps) on 16 vCPUs (AMD EPYC), summing to 4.0 min."]}}